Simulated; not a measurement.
{"formula": "HfZn2", "space_group": "Fd-3m", "property": "surface energy and work function", "of": {"face": "(1 1 0)", "terminations": ["Zn, with HfZn at 1.29 Å beneath it as cut", "HfZn, with Zn at 1.29 Å beneath it as cut"]}, "method": {"name": "r²SCAN on a slab", "program": "dft", "known_error": "In our r²SCAN tests on four faces of Fe and Ni, work functions were 0.25 to 1.0 eV too low, and Fe's mean surface energy matched measurement; other magnets' are untested."}, "notes": ["The slab was started in the crystal's magnetic order, and no other was tried at the face.", "The surface stress is rough: in our test on one face of a metal, it went from 0.8 to 1.9 N/m with the mesh and the thickness.", "The moments are sizes, for each element's outermost atoms, however deep those lie. Each is within a sphere whose radius is about 0.4 of its atom's shortest bond, so a change in that bond at the face changes the value by that alone.", "The cut breaks 37.3 Hf–Zn (3.02 Å), 16.0 Zn–Zn (2.58 Å) and 5.3 Hf–Hf (3.16 Å) bonds per nm², for the two new faces together.", "The slab's two sides differ, so its energy and stress are their means, and any pair of numbers is in the order of the terminations.", "The slab is bare and stoichiometric. A learned potential (PET-OMat) chose its cut and starting positions, from which r²SCAN relaxed it, with its middle held. A reconstruction may have been missed, and no other thickness was tried.", "The values leave out spin–orbit coupling.", "The remaining notes are on the crystal's structure and ground state.", "r²SCAN can give a metal moments that are too large, or that the real one lacks, and can choose the wrong order."], "values": {"mean_surface_energy_J_per_m2": 1.84, "work_function_eV": [4.42, 3.98], "mean_tensile_surface_stress_averaged_over_directions_N_per_m": 1.5, "outer_atoms_move_out_from_slab_middle_A": [{"Zn": -0.05}, {"Hf": -0.13, "Zn": -0.05}], "moment_within_spheres_of_topmost_atoms_μB": [{"Hf": 0.4}, {"Hf": 0.63}], "their_moment_within_spheres_in_the_crystal_μB": [{"Hf": 0.61}, {"Hf": 0.61}]}, "structure": {"origin_choice": 2, "cell": {"a": 7.287}, "sites": [["Hf", "8a", 0.125, 0.125, 0.125], ["Zn", "16d", 0.5, 0.5, 0.5]], "relaxed_in": "r²SCAN", "starting_structure": "a measured one from the Crystallography Open Database", "slab": {"atoms": 24, "thickness_A": 10.3, "surface_cell": {"a": 5.15, "b": 7.29, "gamma": 90.0}}}, "ground_state": {"method": "r²SCAN", "program": "dft", "energy_above_hull_meV_per_atom": 0, "magnetic_order": "ferromagnetic"}, "notes_on_the_results": {"notes": ["Another cut of this face gives 1.8 J/m²."]}, "run_times": {"this_property": ["The learned potential PET-OMat, first guess at the structure, which DFT may not use (6 atoms): 11 s on 4 vCPUs (AMD EPYC).", "The learned potential PET-OMat, screening and relaxations of candidate slabs, 3 runs (at most 96 atoms): from 32 s (1 face) to 1.9 min (7 faces) on 16 vCPUs (AMD EPYC), summing to 3.0 min.", "r²SCAN relaxation in a fixed cell, 5 runs (spin-polarised, cell with vacuum): from 35 s (18 atoms, 49 k-points, 4 steps) to 2.6 min (48 atoms, 20 k-points, 4 steps) on 16 vCPUs (AMD EPYC), summing to 6.8 min.", "r²SCAN single point, 8 runs (spin-polarised): from 48 s (12 atoms, 1,152 k-points) to 4.1 min (48 atoms, 48 k-points, cell with vacuum) on 16 vCPUs (AMD EPYC), summing to 14 min.", "r²SCAN single point, 2 runs (6 atoms, spin-polarised): 2.4 min (1,936 k-points) and 2.8 min (2,178 k-points) on 4 vCPUs (AMD EPYC).", "Together these used 6.8 vCPU-hours.", "These runs were for 5 cuts of its faces together."]}}